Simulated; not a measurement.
{"formula": "Sn2PSe", "space_group": "R-3m", "property": "Mössbauer parameters", "of": {"nucleus": "119Sn"}, "method": {"name": "r²SCAN", "program": "dft", "known_error": "In our tests its isomer shifts missed 27 measured ones by 0.12 mm/s on average, and its splittings were typically a quarter off, and too large for tin(II)."}, "notes": ["The parameters are for atoms at rest. Velocities are for the γ ray of 23.87 keV. The splitting has the sign of eQVzz, for the excited level's tabulated quadrupole moment Q of −132 mb (Stone, IAEA, INDC(NDS)-0833, 2021).", "The isomer shift is against CaSnO₃ or SnO₂, from the density at the nucleus by a straight line that is fitted to the measured shifts of 27 sites. How well it ranks similar crystals hasn't been tested.", "Spin–orbit coupling is left out, which can move the gradients at and beside Sn. In our tests it moved some heavy elements' by next to nothing, and Bi's in Bi₂Se₃ by over half."], "structure": {"cell": {"a": 4.049, "c": 20.236}, "sites": [["Sn", "6c", 0, 0, 0.2573], ["P", "3a", 0, 0, 0], ["Se", "3b", 0, 0, 0.5]], "relaxed_in": "r²SCAN", "starting_structure": "a calculated one from the Alexandria database"}, "values": {"sites": {"Sn": {"isomer_shift_mm_per_s": 3.0, "quadrupole_splitting_mm_per_s": -0.14, "Vzz_1e21_V_per_m2": 1.71, "asymmetry": 0, "Vzz_axis": "along c"}}}, "ground_state": {"method": "r²SCAN", "program": "dft", "energy_above_hull_meV_per_atom": 87, "magnetic_order": "none"}, "notes_on_the_results": {"notes": ["At Sn, a coarser mesh of k-points changes the quadrupole splitting by 0.01 mm/s.", "By Löwdin's projections, Sn's valence shell holds 1.70 s and 1.93 p electrons, of which the p orbital along the axis of Vzz holds 0.64 electrons, and the two across it 0.65 each on average. These counts move charge from anions to cations, so they compare only between sites with like neighbours, and to about 0.03 electron. In our tests an imbalance of under 0.2 electron followed the gradient poorly. In a few test crystals an s electron was worth about +3.6 mm/s of shift, and a p electron −0.4."]}, "run_times": {"this_property": ["r²SCAN single point with electric field gradients (4 atoms, 10,976 k-points): 16 s on 16 vCPUs (AMD EPYC).", "r²SCAN single point with electric field gradients (4 atoms, 4,000 k-points): 24 s on 4 vCPUs (AMD EPYC).", "r²SCAN single point (4 atoms, 2,704 k-points): 23 s on 4 vCPUs (AMD EPYC).", "Together these used 7.4 vCPU-minutes."]}}